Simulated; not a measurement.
{"formula": "La2FeIr3P4", "space_group": "P-4m2", "property": "plasma frequency and Fermi velocity", "method": {"name": "r²SCAN", "program": "The DFT code and BoltzTraP2 26.3.1", "known_error": "In our tests on 28 metals, its plasma frequencies missed the measured ones by 13% in the median and were mostly too high, most of all in the magnets Fe and FeSn, at 1.7 and 2.6 times the measured."}, "notes": ["BoltzTraP2 interpolated the bands from 1066 irreducible k-points. The sums over the Fermi surface are at 300 K, without spin–orbit coupling. The plasma frequency is Drude's, unscreened. All electrons are taken to have one mean free path λ, which isn't calculated. Correlations that make electrons heavier are left out.", "These are the figures of the magnetic order that is given, and can change much with that order.", "The remaining notes are on the crystal's structure and ground state.", "r²SCAN puts the magnetic metals Cr, Fe and Co too low in energy beside many of their compounds, so one that has been made can seem unstable, most of all where that element is among its competing phases.", "r²SCAN can give a metal moments that are too large, or that the real one lacks, and can choose the wrong order."], "values": {"plasma_frequency_eV": 2.49, "rms_fermi_velocity_1e5_m_per_s": 3.0, "resistivity_times_mean_free_path_1e-16_ohm_m2": 27.2, "lowest_plasma_frequency_eV": 1.48, "highest_plasma_frequency_eV": 2.86, "resistivity_times_mean_free_path_along_best_axis_1e-16_ohm_m2": 22.0, "resistivity_times_mean_free_path_along_worst_axis_1e-16_ohm_m2": 51.7}, "structure": {"cell": {"a": 4.235, "c": 9.499}, "sites": [["La", "2g", 0, 0.5, 0.2582], ["Fe", "1a", 0, 0, 0], ["Ir", "1b", 0.5, 0.5, 0], ["Ir", "2g", 0, 0.5, 0.6103], ["P", "1c", 0.5, 0.5, 0.5], ["P", "1d", 0, 0, 0.5], ["P", "2g", 0, 0.5, 0.8715]], "relaxed_in": "r²SCAN", "starting_structure": "a calculated one from the Alexandria database"}, "ground_state": {"method": "r²SCAN", "program": "dft", "energy_above_hull_meV_per_atom": 31, "magnetic_order": "antiferromagnetic"}, "notes_on_the_results": {"notes": ["The plasma frequency is 2.86 eV in the ab plane and 1.48 along c, with a root mean square of 2.49. On their own k-mesh, these sums have 0.45 states per eV and atom at the Fermi level.", "The resistivity times λ is 22.0 × 10⁻¹⁶ Ω m² in the ab plane and 51.7 along c, with a harmonic mean of 27.2."]}, "run_times": {"this_property": ["r²SCAN single point with band energies, 12 runs (20 atoms, 288 k-points, spin-polarised): from 58 s (bands at 30 k-points) to 3.7 min (bands at 263 k-points) on 16 vCPUs (AMD EPYC), summing to 29 min.", "BoltzTraP2, band interpolation and Boltzmann transport, 5 runs (20 atoms, 16 bands): from 4 s (161 irreducible k-points) to 12 s (1,066 irreducible k-points) on 4 vCPUs (AMD EPYC), summing to 33 s.", "Together these used 7.8 vCPU-hours."]}}